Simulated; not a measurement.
{"formula": "YPd2Sb2", "space_group": "P4/nmm", "property": "Bader charges", "method": {"name": "r²SCAN, with Bader's analysis of the density", "program": "our DFT code", "known_error": "In our tests on over 100 crystals, our DFT code's and VASP's mean charges of an element differed by 0.01 e in the median, and by about 0.3 e at most, in perchlorates, where our DFT code's match a calculation with all the electrons."}, "notes": ["Sites are numbered by element in the order of the structure's list, and are given only where an element's atoms differ by 0.05 e or more.", "A Bader charge is not an oxidation state: in a salt it's usually smaller, and in an alloy it also counts how the atoms share the space.", "Our own script averages the atoms' charges, and gives any maximum of the density on a bond between two like atoms of a non-metal or metalloid to those atoms.", "Electrons between the atoms, as in an electride, count as an atom's unless the density has a maximum there.", "The values leave out spin–orbit coupling."], "structure": {"origin_choice": 2, "cell": {"a": 4.42, "c": 11.294}, "sites": [["Y", "2c", 0.25, 0.25, 0.2184], ["Pd", "2a", 0.75, 0.25, 0], ["Pd", "2c", 0.25, 0.25, 0.6395], ["Sb", "2b", 0.75, 0.25, 0.5], ["Sb", "2c", 0.25, 0.25, 0.8665]], "relaxed_in": "r²SCAN", "starting_structure": "a calculated one from the Open Quantum Materials Database"}, "values": {"mean_charges_e": {"Y": 1.77, "Pd": -0.76, "Sb": -0.13}, "charges_of_unlike_sites_e": {"Pd1": -0.67, "Pd2": -0.85, "Sb1": 0.09, "Sb2": -0.34}, "mean_basin_volumes_Å3": {"Y": 17.8, "Pd": 21.5, "Sb": 24.8}}, "ground_state": {"method": "r²SCAN", "program": "our DFT code", "energy_above_hull_meV_per_atom": 153, "magnetic_order": "none"}, "run_times": {"this_property": ["Our DFT code, r²SCAN single point with Bader charges (10 atoms, 384 k-points): 56 s on 4 vCPUs (Intel Xeon)."]}}